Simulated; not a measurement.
{"formula": "PdTe2", "space_group": "P-3m1", "property": "the gap and the moments in HISS, a hybrid with two range separations", "method": {"name": "a middle-range hybrid, starting from the crystal as relaxed in r²SCAN+rVV10", "program": "dft", "run_in": "HISS", "in_general": "HISS has exact exchange only at middle range (Lucero et al., 2012). Spin–orbit coupling and zero-point motion are left out. Allowing for those, in our tests it usually beat HSE06 in main-group semiconductors above 1.5 eV (tetrahedral ones mostly within 0.3), copper and silver halides, and wide-gap ionic crystals, though there it stays too narrow. Narrower gaps were too wide, and transition-metal oxides' by up to 3 eV. The DFT code gives the levels and the moments, and our own scripts find the band edges among them.", "caveats": ["The authors of HISS fitted its three parameters partly to the band gaps of a small set of solids, and this crystal may have been among them."]}, "notes": ["The DFT code calculated the crystal as relaxed in r²SCAN+rVV10, with no atom moved, in HISS, which has exact exchange only at middle range, on PBE: at most 36%, where two electrons are 0.8 Å apart, and none where they meet or are far apart.", "The ground state has no moments and none were allowed here, so a gap that needs them would be missed."], "values": {"band_gap_by_HISS_in_eV": 0, "excess_of_the_least_direct_gap_over_the_band_gap_by_HISS_in_eV": null}, "structure": {"cell": {"a": 4.052, "c": 5.161}, "sites": [["Pd", "1a", 0, 0, 0], ["Te", "2d", "1/3", "2/3", 0.2658]], "relaxed_in": "r²SCAN+rVV10", "starting_structure": "a measured one from the Crystallography Open Database"}, "notes_on_the_results": {"notes": ["Band gap (HISS): none.", "Band gap (r²SCAN+rVV10): none, so it is a metal. The density of states at the Fermi level, averaged over about 0.1 eV, is 0.47 per eV per atom."]}, "run_times": {"this_calculation": ["HISS single point with band energies (3 atoms, 243 k-points, bands at 8 k-points): 45 s on 16 vCPUs (AMD EPYC).", "HISS single point (3 atoms, 243 k-points): 10 s on 16 vCPUs (AMD EPYC).", "Together these used 15 vCPU-minutes."]}}